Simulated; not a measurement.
{"film": "amorphous In–Ga–Zn oxide (In:Ga:Zn = 1:2:1)", "defect": "one H in an oxygen vacancy", "series": "Single H atoms in oxygen vacancies in amorphous In–Ga–Zn oxide (In:Ga:Zn = 1:2:1), from site to site", "method": "Plane-wave PAW DFT in our DFT code, at the one k-point (¼, ¼, ¼) and at the film's own fixed lattice. r²SCAN found the structures, with the middle of a smooth cutoff at 330 eV in the searches and then at 540 eV. HSE06, DD-PBE0 and HISS are single points at those structures, at 510 eV. DD-PBE0 has 1/ε∞ = 0.287 of exact exchange, by the film's calculated ε∞, and HISS is a double range-separated hybrid. An even number of electrons was relaxed without spin, and then tested for a lower magnetic state in r²SCAN, but in the hybrids only at saddles with a narrow gap. \"HSE06, relaxed\" is no single point, but has each structure converged again in HSE06. At each charge DFT relaxed starting structures about the site, and for a full shell that stayed there a learned potential proposed more. The lowest form at the site was taken, which needn't be the lowest in the cell. Where hops were searched, it then settled, step by step, into any lower minimum that it reaches with its electrons kept, either over less than 0.2 eV or, if that minimum is no hop away, by a way no higher than its lowest hop. Values are for the settled form unless they say otherwise. Only forms with the H on metal were searched, and a hydroxyl beside trapped electrons may lie lower. Further electrons count as the defect's if a metal within 4.2 Å of the H has a good share of them, so their trap may be a new bond beside it. Some starts at −1 moved metals or an O by 1 to 3 Å to make room for one, and how fast such a form arises is unknown. The learned potential followed up only the first round of those starts, and only where that gave a new or lower form. A formation energy has the Fermi level at the conduction edge, counts O from ½O₂ and H from ½H₂ at rest, and has Kumagai and Oba's correction for a charge's images. A level (q/q′) is the Fermi level at which those charges tie. Levels are counted from the same method's conduction edge in the perfect cell, with its atoms at rest, so a negative one is in the gap and a positive one in the band. That edge is at Γ, from a 2×2×2 mesh. Electrons that spread over more than a quarter of the atoms are the band's, and give no value. Atoms' shares and charges, lengths and harmonic wavenumbers are r²SCAN's. A free energy adds the ideal gas and three modes for each atom that comes or goes, and no other change in the film's vibrations or edges. To see whether the glass itself had relaxed, each full shell's form was undone, with any missing O put back in the best of up to 25 holes. A form one hop away wasn't, and may include such a gain. It's the end of one of the lowest few hops, and others may end lower. In, Ga and Zn count as bonded to O within 2.65, 2.35 and 2.5 Å, and to H within 2.45, 2.2 and 2.25. A bond to O is broken or made if it passes that by 0.15 Å on both sides. Coordinates are in Å from the O, the vacant site, the H or the middle of two H.", "film's_making": "The film is modelled by 8 cubic, periodic and stoichiometric cells of 171 atoms, with no surface and no hydrogen of their own. A learned potential cooled each from a melt, at 10 K/ps from 1,900 to 700 K, at no pressure. r²SCAN relaxed the cells to zero pressure, though a cube keeps a shear stress of about 1 GPa, and aged them: it put a vacancy (neutral, and +2) or a proton at each O, or a hydride beside each metal atom, relaxed, undid that and relaxed again, and kept any form that was over 0.04 eV lower with no O–O or metal–metal bond. A wider search can still find lower ones. A sputtered or ALD film isn't made so, and its structure may differ.", "known_errors": "At 34 sites r²SCAN's search was repeated with twice the effort and another seed. Of their 60 forms, 49 kept their energy within 0.05 eV. Seven came out lower, by up to 0.4 eV (about 30% of r²SCAN's gap), and four higher, by up to 0.75. Forms in five compositions were relaxed again in cells eight times as large, in r²SCAN at the lower cutoff and with no new search. Some bare vacancies then gave their electrons to the band, and fell by 0.4 to 1.5 eV (30% of r²SCAN's gap or more), so the small cell can hold forms that a film wouldn't. They were all three neutral ones whose filled level lay within 0.3 eV of the conduction edge, three of 13 from there to 0.7, and seven of nine at +1 within 0.6, but none of 13 deeper forms. With electrons kept at the defect, 39 levels moved by 0.05 eV (root mean square; 4% of that gap), and 81 formation energies by 0.06, but 20 others, in which more than five atoms move over 0.5 Å, by 0.18 (15%). At the same structures, 16 r²SCAN levels differed in VASP by 0.04 eV, and 40 formation energies by 0.07 (root mean squares; 3 and 5% of the gap). From each method's conduction edge, 29 levels lay on average 0.57 eV higher in r²SCAN than in the RPA with G₀W₀'s edge, and 0.40 higher in HSE06 (19 and 14% of G₀W₀'s gap). DD-PBE0's and HISS's differed from the RPA's by 2 and 5% of it (root mean squares), though their gaps are 17% wider. Those tests were made before starts that rearrange the film were added at −1. With about twice the starts, that form's energy then stayed within 0.05 eV at 11 of 16 sites, fell at two, by up to 0.7 eV (about half of r²SCAN's gap), and rose at three, by up to 0.5. In cells eight times as large, 20 forms with two electrons trapped beside one H were relaxed again too. Five of the nine whose filled level lay over r²SCAN's conduction edge or within 0.3 eV of it gave them to the band, but none of 11 deeper ones. With their electrons kept, their levels moved by 0.05 eV (root mean square; 3% of r²SCAN's gap). ", "lab_check": "We found no measured thermodynamic level or formation energy of this defect in an amorphous film, so those and their trends with composition are unchecked. In crystalline ZnO, r²SCAN makes H on an O site a shallow donor, as is observed. Five of hydrogen's harmonic wavenumbers in crystalline ZnO and In₂O₃ were 5.3% from measured ones in r²SCAN (root mean square, with the stretches' anharmonicity taken out), which just misses our bar of 5%. This defect's two were 8% low and 5% high. HSE06's gap of amorphous InGaZnO₄ is 21% under measured ones, and DD-PBE0's and HISS's are 8 to 9% over.", "cell": {"atoms": "In18 Ga36 Zn18 O99", "side_Å": 12.86, "film's_density_g/cm³": 5.66}, "site": "cell 1, site 132 (InGa2Zn), an O that was chosen at random, apart from its cell's others", "that_O_in_the_perfect_film": {"its_metals_(and_how_many_O_each_has)": "Ga at 1.84 Å (4 O), Ga at 1.93 Å (5 O), In at 2.10 Å (5 O), Zn at 2.30 Å (5 O)", "Bader_charge_e": -1.32, "electron's_potential_energy_over_the_mean_at_O_eV": -0.26, "atoms_within_3.5_Å_xyz": "O 0.00 0.00 0.00; Ga 1.52 -0.50 0.92; Ga -1.66 0.19 0.97; In -0.02 -0.88 -1.90; Zn 0.01 2.15 -0.80; O -1.75 1.87 0.13; O 1.29 0.61 2.34; O 0.15 1.24 -2.60; O 1.79 -2.27 0.64; O -1.12 -1.35 2.39; O -0.56 -2.74 -1.04; O -1.98 -0.57 -2.50; O 1.98 2.55 -0.54; O 3.25 0.21 0.55; O -3.27 -0.65 0.35; O -1.93 0.99 2.64; O 1.79 -1.72 -2.38"}, "cell's_gap_eV": {"r²SCAN": 1.49, "HSE06": 2.67, "DD-PBE0": 3.74, "HISS": 3.58, "HSE06, relaxed": 2.74}, "calculated_static_permittivity_in_the_correction": 12.2, "charges": [{"charge": "+1", "starting_structures": "26", "hydrogen_is": "H on metal", "hydrogen": [{"nearest_O_Å": 2.564, "its_metals": "Ga at 1.61 Å (3 O), In at 1.92 Å (4 O)", "Bader_charge_e": -0.48}], "from_the_chosen_site_Å": 0.68, "film's_change": {"furthest_move": "Zn by 0.62 Å", "move_over_0.5_Å": "1 Zn and 3 O", "bonds_broken": "1 Ga–O and 1 Zn–O", "bonds_made": "1 Ga–O and 2 Zn–O"}, "atoms_within_3.5_Å_xyz": "H 0.00 0.00 0.00; Ga 0.98 -0.53 1.16; In -0.53 -0.88 -1.62; Zn -0.41 2.29 -0.50; O -2.06 1.49 0.37; O -0.43 1.27 -2.23; O 0.60 0.64 2.51; O 1.23 -2.31 0.98; Ga -2.40 0.06 1.47; O 2.72 0.20 0.93; O 1.47 2.56 -0.14; O -1.12 -2.67 -0.65; O 1.26 -1.79 -2.01; O -1.46 -1.33 2.28; O -2.53 -0.56 -2.07", "H's_wavenumbers_cm⁻¹": [1853, 1032, 555], "formation_energy_eV": {"r²SCAN": 3.27, "HSE06": 3.32, "DD-PBE0": 3.8, "HISS": 3.94, "HSE06, relaxed": 3.35}, "of_which_the_images'_correction_in_r²SCAN_eV": 0.12, "a_lower_form_one_hop_away": {"hop": "the O about the H rearrange", "barrier_in_r²SCAN_eV": 0.34, "formation_energy_eV": {"r²SCAN": 2.77, "HSE06": 2.74, "DD-PBE0": 3.18, "HISS": 3.24, "HSE06, relaxed": 2.77}}, "to_add_for_a_free_energy_eV": {"for its O, against 0.2 bar of O₂": {"100 °C": -0.4}, "for its H, against 0.05 bar of H₂": {"100 °C": 0.33}, "note": "Those two gases can't be in equilibrium together. In H₂, water sets a far lower potential for O, which wasn't calculated."}}, {"charge": "0", "starting_structures": "8, of which 4 gave electrons to the conduction band", "hydrogen_is": "H on metal", "hydrogen": [{"nearest_O_Å": 2.645, "its_metals": "Ga at 1.60 Å (3 O), Ga at 2.20 Å (3 O), In at 2.23 Å (4 O)", "Bader_charge_e": -0.42}], "trapped_electrons": {"of_the_highest_filled_level": "Ga with 3 O has 22% (and gains 0.45 e), In with 4 O has 13% (and gains 0.28 e)", "closest_of_those_metals": "Ga–In at 2.76 Å, against 3.24 in the perfect film"}, "from_the_chosen_site_Å": 0.94, "film's_change": {"furthest_move": "O by 0.86 Å", "move_over_0.5_Å": "2 O", "bonds_broken": "1 Ga–O and 2 Zn–O"}, "trapped_electrons'_Kohn–Sham_level_eV": {"r²SCAN": -0.53, "HSE06": -1.18, "DD-PBE0": -2.15, "HISS": -1.83, "HSE06, relaxed": -1.17}, "formation_energy_eV": {"r²SCAN": 4.33, "HSE06": 4.2, "DD-PBE0": 4.24, "HISS": 4.44, "HSE06, relaxed": 4.2}}, {"charge": "−1", "starting_structures": "68, of which 31 gave electrons to the conduction band, 4 went to another place or bonding and 3 trapped their charge elsewhere in the film", "hydrogen_is": "H on metal", "hydrogen": [{"nearest_O_Å": 2.549, "its_metals": "Ga at 1.53 Å (3 O)", "Bader_charge_e": -0.4}], "trapped_electrons": {"of_the_highest_filled_level": "Ga with 3 O has 21% (and gains 0.67 e), In with 4 O has 15% (and gains 0.49 e)", "closest_of_those_metals": "Ga–In at 2.53 Å, against 3.24 in the perfect film"}, "from_the_chosen_site_Å": 1.46, "film's_change": {"furthest_move": "O by 0.90 Å", "move_over_0.5_Å": "2 O", "bonds_broken": "1 Ga–O and 3 Zn–O"}, "atoms_within_3.5_Å_xyz": "H 0.00 0.00 0.00; Ga -0.96 1.16 0.27; Ga 2.42 0.59 -0.18; O -0.16 -0.79 2.42; In 1.09 0.27 -2.31; O 0.48 -1.78 -1.83; O -2.61 0.43 -0.37; O -1.05 1.77 2.04; O -0.70 2.76 -0.58; O 2.06 1.50 1.39; O 2.75 -1.26 -0.07; Ga -0.39 -2.48 1.80; O -0.92 0.42 -2.97; Zn 1.45 0.45 2.82; Ga -2.46 -0.14 -2.15; Ga 1.10 -3.16 -0.83", "H's_wavenumbers_cm⁻¹": [2030, 712, 664], "trapped_electrons'_Kohn–Sham_level_eV": {"r²SCAN": -0.34, "HSE06": -0.99, "DD-PBE0": -1.93, "HISS": -1.55, "HSE06, relaxed": -1.04}, "formation_energy_eV": {"r²SCAN": 4.28, "HSE06": 3.83, "DD-PBE0": 3.41, "HISS": 3.64, "HSE06, relaxed": 3.8}, "of_which_the_images'_correction_in_r²SCAN_eV": 0.12, "to_add_for_a_free_energy_eV": {"for its O, against 0.2 bar of O₂": {"100 °C": -0.4}, "for its H, against 0.05 bar of H₂": {"100 °C": 0.33}, "note": "Those two gases can't be in equilibrium together. In H₂, water sets a far lower potential for O, which wasn't calculated."}}], "level_(+1/−1)_from_the_conduction_edge_eV": {"r²SCAN": 0.51, "HSE06": 0.26, "DD-PBE0": -0.2, "HISS": -0.15, "HSE06, relaxed": 0.22}, "that_level_with_the_lower_forms_one_hop_away_eV": {"r²SCAN": 0.76, "HSE06": 0.55, "DD-PBE0": 0.11, "HISS": 0.2, "HSE06, relaxed": 0.52}, "stable_charge_at_the_conduction_edge,_before_any_hop": {"r²SCAN": "+1", "HSE06": "+1", "DD-PBE0": "−1", "HISS": "−1", "HSE06, relaxed": "+1"}, "those_methods_agree_on_it": false, "formation_energy_of_this_site's_vacancy_with_no_H,_before_any_settling_elsewhere,_by_charge_eV": {"+2": {"r²SCAN": 3.63, "HSE06": 3.89, "DD-PBE0": 4.85, "HISS": 5.01, "HSE06, relaxed": 3.96}, "0": {"r²SCAN": 3.4, "HSE06": 3.16, "DD-PBE0": 3.23, "HISS": 3.52, "HSE06, relaxed": 3.16}}, "energy_of_filling_it_from_H₂,_for_each_H,_with_electrons_at_the_conduction_edge_eV": {"from charge 0 to +1": {"r²SCAN": -0.13, "HSE06": 0.16, "DD-PBE0": 0.58, "HISS": 0.42, "HSE06, relaxed": 0.19}, "from charge +2 to +1": {"r²SCAN": -0.36, "HSE06": -0.57, "DD-PBE0": -1.05, "HISS": -1.07, "HSE06, relaxed": -0.6}}, "notes": ["At charge 0, in r²SCAN, the highest filled level lies over the conduction edge or within 0.6 eV of it, so in a larger cell the band may take its electrons.", "At charge 0, the program warns of unconfirmed_state in relaxed HSE06.", "In DD-PBE0 and HISS, the other charge is the stable one after that hop."], "note_on_the_runs": "A run of rough relaxations has up to four, with the time of all and the steps of the longest.", "run_times": ["rough r²SCAN relaxations of a search, in our DFT code, 20 runs (171 atoms): 56 to 751 s each on 8 vCPUs (AMD EPYC).", "relaxations with a learned potential, and not DFT, 2 runs (171 atoms): 8 s each on one shared H100.", "rough r²SCAN relaxations of a search, in our DFT code, 24 runs (171 atoms): 98 to 1,066 s each on 4 vCPUs (AMD EPYC, Intel Xeon).", "r²SCAN relaxation and single point, in our DFT code, 4 runs (171 atoms): 154 to 1,459 s each on 8 vCPUs (AMD EPYC, Intel Xeon).", "single points in HSE06, DD-PBE0, HISS, with the search for lower states, in our DFT code, 2 runs (171 atoms): 40 to 41 s each on one H200.", "HSE06 relaxation and single point, in our DFT code, 2 runs (171 atoms): 20 to 24 s each on one H200.", "r²SCAN force constants by finite differences, in our DFT code, 3 runs (171 atoms): 166 to 742 s each on 8 vCPUs (AMD EPYC, Intel Xeon).", "single points in HSE06, DD-PBE0, HISS, with the search for lower states, in our DFT code, 2 runs (171 atoms): 55 to 216 s each on one H100.", "HSE06 relaxation and single point, in our DFT code, 2 runs (171 atoms): 28 to 80 s each on one H100.", "the molecule O₂ in each method, in our DFT code (2 atoms): 88 s on one H200.", "the molecule H₂ in each method, in our DFT code (2 atoms): 43 s on one H200.", "r²SCAN relaxation and single point, in our DFT code (171 atoms): 17 s on one H200.", "single points in r²SCAN, HSE06, DD-PBE0, HISS, with the search for lower states, in our DFT code (171 atoms): 133 s on one H200.", "single points in HSE06, with the search for lower states, in our DFT code (171 atoms): 36 s on one H200."]}